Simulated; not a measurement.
{"formula": "Co3CrO8", "space_group": "Cc", "property": "electric field gradients and quadrupole couplings", "method": {"name": "r²SCAN+U (U = 2.3 eV on Co and 1 eV on Cr)", "program": "dft", "known_error": "In our tests on 74 crystals, none a known magnet or with a U, 83 quadrupole couplings lay typically 10% from the measured ones, but small ones can be far off, and in four salts with nearly degenerate d orbitals Fe's Mössbauer splittings were mostly 1.6 to 3 times too large."}, "notes": ["The gradients are for atoms at rest. Vzz is the tensor's principal value of largest size. A coupling is the size of eQVzz/h, for the isotope's tabulated quadrupole moment Q (Stone, IAEA, INDC(NDS)-0833, 2021). A site's number counts its element's sites in the structure's order.", "The gradients are those of the magnetic state, whose order, uneven filling of the orbitals or slight distortion can give a site a gradient or an asymmetry that the structure's symmetry forbids. Where it makes a site's atoms differ, the largest is given. An NQR line leaves out the hyperfine field of that order, which would split it.", "The remaining notes are on the crystal's structure and ground state.", "In our tests on oxides, the gap in r²SCAN with a U missed measured ones by 0.5 eV on average, and was about as often too wide as too narrow.", "r²SCAN+U can choose the wrong magnetic order, or give one to a crystal that really has none.", "With a U, an order of the d orbitals can distort a crystal far more than it really does."], "caution": "The crystal's structure or ground state is in some doubt; see the notes after the results.", "values": {"sites": {"Co1": {"Vzz_1e21_V_per_m2": -17.0, "asymmetry": 0.08, "Vzz_axis": "towards a neighbouring O", "isotope": "59Co", "quadrupole_coupling_size_MHz": 173, "highest_NQR_line_MHz": 37.1}, "Co2": {"Vzz_1e21_V_per_m2": 14.4, "asymmetry": 0.03, "Vzz_axis": "along c", "isotope": "59Co", "quadrupole_coupling_size_MHz": 146, "highest_NQR_line_MHz": 31.3}, "Co3": {"Vzz_1e21_V_per_m2": -17.0, "asymmetry": 0.07, "Vzz_axis": "towards a neighbouring O", "isotope": "59Co", "quadrupole_coupling_size_MHz": 172, "highest_NQR_line_MHz": 36.9}, "Cr": {"Vzz_1e21_V_per_m2": 6.78, "asymmetry": 0.26, "isotope": "53Cr", "quadrupole_coupling_size_MHz": 24.6, "highest_NQR_line_MHz": 12.4}, "O1": {"Vzz_1e21_V_per_m2": -6.25, "asymmetry": 0.25, "isotope": "17O", "quadrupole_coupling_size_MHz": 3.87, "highest_NQR_line_MHz": 1.15}, "O2": {"Vzz_1e21_V_per_m2": -6.7, "asymmetry": 0.13, "isotope": "17O", "quadrupole_coupling_size_MHz": 4.15, "highest_NQR_line_MHz": 1.24}, "O3": {"Vzz_1e21_V_per_m2": -6.37, "asymmetry": 0.39, "isotope": "17O", "quadrupole_coupling_size_MHz": 3.94, "highest_NQR_line_MHz": 1.15}, "O4": {"Vzz_1e21_V_per_m2": -2.71, "asymmetry": 0.45, "isotope": "17O", "quadrupole_coupling_size_MHz": 1.68, "highest_NQR_line_MHz": 0.486}, "O5": {"Vzz_1e21_V_per_m2": -6.31, "asymmetry": 0.25, "isotope": "17O", "quadrupole_coupling_size_MHz": 3.91, "highest_NQR_line_MHz": 1.16}, "O6": {"Vzz_1e21_V_per_m2": -6.34, "asymmetry": 0.38, "isotope": "17O", "quadrupole_coupling_size_MHz": 3.92, "highest_NQR_line_MHz": 1.15}, "O7": {"Vzz_1e21_V_per_m2": -3.68, "asymmetry": 0.34, "isotope": "17O", "quadrupole_coupling_size_MHz": 2.28, "highest_NQR_line_MHz": 0.668}, "O8": {"Vzz_1e21_V_per_m2": -5.46, "asymmetry": 0.55, "isotope": "17O", "quadrupole_coupling_size_MHz": 3.38, "highest_NQR_line_MHz": 0.963}}}, "structure": {"cell": {"a": 5.56, "b": 9.651, "c": 8.616, "beta": 90.52}, "sites": [["Co", "4a", 0, 0.0836, 0], ["Co", "4a", 0.0043, 0.4157, 0.4972], ["Co", "4a", 0.2508, 0.1678, 0.4997], ["Cr", "4a", 0.2507, 0.3322, 0.2197], ["O", "4a", 0.0013, 0.4145, 0.1078], ["O", "4a", 0.0037, 0.0831, 0.6066], ["O", "4a", 0.0286, 0.2579, 0.3731], ["O", "4a", 0.2479, 0.3348, 0.6092], ["O", "4a", 0.2491, 0.1664, 0.1087], ["O", "4a", 0.2528, 0.4806, 0.3727], ["O", "4a", 0.2536, 0.0012, 0.8907], ["O", "4a", 0.4713, 0.2597, 0.3764]], "relaxed_in": "r²SCAN+U (U = 2.3 eV on Co and 1 eV on Cr)", "starting_structure": "a calculated one from the Materials Project"}, "ground_state": {"method": "r²SCAN+U", "program": "dft", "energy_above_hull_meV_per_atom": 200, "magnetic_order": "antiferromagnetic", "kind_of_order_is_decided_in_this_method": false}, "notes_on_the_results": {"notes": ["By Löwdin's projections, Co1's d orbitals hold 7.10 electrons, and dxy + dx²−y² − (dxz + dyz)/2 − dz² is −0.53, with z along the axis of Vzz; Co2's d orbitals hold 7.06 electrons, and dxy + dx²−y² − (dxz + dyz)/2 − dz² is +0.41, with z along the axis of Vzz; Co3's d orbitals hold 7.10 electrons, and dxy + dx²−y² − (dxz + dyz)/2 − dz² is −0.54, with z along the axis of Vzz. These counts move charge from anions to cations, so they compare only between sites with like neighbours, and to about 0.03 electron. A positive imbalance makes Vzz more positive, but uneven p orbitals, which aren't counted, often outweigh it.", "The remaining notes are on the crystal's structure and ground state.", "The crystal's relaxation began in space group P6_3mc with 24 atoms in the primitive cell, and didn't keep that symmetry.", "The magnetic order is undecided, since the lowest states are too close to rank with confidence.", "The magnetic order is in doubt, since the runs that ranked the orders may have filled the orbitals differently.", "The electrons with a U may settle in several states, and this is the lowest that a search found in this cell."]}, "run_times": {"this_property": ["r²SCAN+U single point with electric field gradients (24 atoms, 180 k-points, spin-polarised): 3.3 min on 16 vCPUs (AMD EPYC).", "r²SCAN+U single point (24 atoms, 180 k-points, spin-polarised): 3.5 min on 16 vCPUs (AMD EPYC).", "Together these used 1.8 vCPU-hours."]}}